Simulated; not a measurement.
{"title": "A matched pair for the selective deposition of ZrO₂: ZrCl₄, with aniline as the inhibitor, on W(110) and on HfO₂", "precursor": "ZrCl₄ [zirconium tetrachloride]", "inhibitor": "aniline", "co-reactant": "H₂O [water]", "series": ["Selective deposition: each precursor, after aniline, on two surfaces. The first is bare W(110), and the second is amorphous HfO₂ with 6.7 OH per nm²"], "method": "Plane-wave PAW DFT, on periodic slabs. Learned potentials quenched any glass and proposed the poses and paths, and r²SCAN+rVV10 refined the lowest, so it gives the structures, bond lengths and charges. The other functionals' energies are single points on those structures, with hybrids only where the slab has a gap. A lower pose or path may exist, and only a few sorts of first reaction were searched. On a layer those were up to three sorts at what is left of the surface, and one attack on the inhibitor.", "known_errors": "Such calculations failed our test of whether they predict a measured selectivity. A kinetic rule, which we fixed beforehand, turned their energies into a call of growth on one surface, on the other, or with no selectivity. It was right for 22 of 50 published cases (44%), where always saying “no selectivity” is right for 25. Of the 25 selective cases it got 6 and had 3 backwards, and it called 9 of the other 25 selective. Where all the functionals agreed it was right for 19 of 38. On 24 further cases it got 11, as does that same guess. This tests the slabs, the energies and that rule together, and says nothing of any one energy's accuracy. The simpler comparisons of rates that are given here weren't tested themselves, and neither they nor the methods' agreement should be read as a forecast of whether or where a film grows. Each surface is one small, ideal patch, which is taken to stay as it is. A rate is that of the most reactive site that was found, however scarce, so a face with few such sites can seem as reactive as one with many. Steps, grain boundaries, dirt, later reactions, the precursor's decomposition in the gas and the growth of nuclei are left out, so a ratio of first steps' rates isn't a film's selectivity. This method's transition states missed our check against measurements: r²SCAN+rVV10 put 18 of 19, mostly of small molecules on silicon and metals, lower against the gas than experiments do, and was off by 0.38 eV on average (76% of their mean size, or 3.7 decades in a rate at 250 °C), and rev-vdW-DF2 by 0.30 eV (59%). A second check judged r²SCAN+rVV10's mean errors by pass marks that we fixed beforehand. Its measurements are mostly of small molecules, and its desorptions mostly of weakly bound ones, near 200 K. The 55 free-energy barriers to desorption from metals were 22% off, mostly too high, which passes, but is no better than guessing one value for all (rev-vdW-DF2 was 30% off, mostly too low, and misses). Without Au and Ag r²SCAN+rVV10's error is 32%, which would miss. The 31 on bare oxides and graphite were 18% off, which passes (rev-vdW-DF2 was 29% off, and misses). The 20 prefactors of desorption were 1.5 decades off, mostly too high, which only just passes, but is no better than guessing one value for all. The 16 free-energy barriers to a first reaction on metals were 26% off, mostly too low, which misses (rev-vdW-DF2 was 26% off, mostly too low, and misses). The 14 free-energy barriers to a layer's decomposition on metals were 51% off, mostly too high, which misses, and is no better than guessing one value for all (rev-vdW-DF2 was 50% off, and misses). The worst was four times too high, in a perfect layer that left its fragments no free site, and 3 more layers gave no value. The 10 chances that a precursor reacts at a collision were 4.2 decades off, too high in 8, which misses, and is no better than guessing one value for all (rev-vdW-DF2 was 4.0 decades off, too high in 8, and misses). About half of those references are our estimates from the dose that saturates a face, whereas the calculation is for its best site. The 12 chances that H₂ or CH₄ reacts at a collision with a metal were 1.6 decades off, too high in 12, which passes (rev-vdW-DF2 was 1.0 decades off, too high in 10, and passes). The 43 full layers' densities were 27% off, which misses. On metals the outcome was right for 42 of 43 molecules that react on heating, and 18 of 27 that leave whole, which misses. Another 5 of its slowest cases hadn't ended. No rate was checked for a precursor of Mo, Ru or Hf, on a native oxide, or for any precursor on a layer.", "definitions": "Energies are electronic ones, in eV, with no zero-point term. A binding energy, a top and a reaction energy count from the surface and the molecule apart, and are negative where they lie lower. A reaction's top is its highest saddle, or what stands in for one, and its products may lie higher still. Its barrier is that top above the whole molecule's bound state, as it's given. No barrier was searched between that state and the gas or a path's start, so the desorption barrier is taken as the binding's size. A reaction's values are those of the site where its path was followed, and its product may lie lower at another. A table of the fastest reaction's rates takes each method's own fastest at each temperature. But on a layer each reaction's way in from the gas was followed too, and gives the top where it's the harder step. A layer's loss counts from the intact layer, with any co-reactant apart. It's that of one of the better-held molecules, so a weaker one may go sooner, and the last ones later. A method that has no value for it is given r²SCAN+rVV10's in the fates. Those and the uptakes are a freshly dosed layer's, before any co-reactant. A star marks what is bound to the surface, and ·H a molecule or ligand that has taken up a hydrogen.", "rates": {"about": "Rates are by transition-state theory, from each named method's energies on r²SCAN+rVV10's structures, with a value for each temperature. The spread is the range of the methods' logarithms. rev-vdW-DF2 and optB88-vdW are close kin, so their agreement shows little. Gases are ideal, with their translation, rigid rotation, symmetry number and spin. Calculated vibrations are r²SCAN+rVV10's harmonic ones, of the whole molecule and of the surface's light atoms that it engages. A small imaginary one counts as real, and any under 50 cm⁻¹ is raised to that. Vibrations from the clean face are r²SCAN+rVV10's harmonic ones for the same sort of state without the inhibitor, so they leave out any entropy that crowding takes. Estimated vibrations come from a rule of ours, which turns a gas's rigid motions into soft vibrations and is fitted to calculated ones, so their prefactors are only typical ones. On 919 calculated states, most of them outside that fit, it misses the free energy's thermal part by 12% on average (about 13-fold in a rate at 280 °C), and by far more with bulky ligands, so it's shifted to match a like calculated state where there is one. Every site is taken to cover 0.2 nm², to match the calculated one, to ignore its neighbours and to trap each molecule that strikes it while it's empty. Desorption follows from that by detailed balance. “At once” marks a constant over kT/h, about 10¹³ s⁻¹, where this theory fails and no spread is given. A reaction's rate is how fast an unreacted site is converted for good, if that were its only reaction. A product can fall back until its by-product leaves, or until a further step uses it up, which is assumed to take a second. Only the time that a site spends unreacted is counted, so a rate can exceed that step's. A reaction with no barrier, whose product lies below the bound molecule, is taken straight from the gas, with no wait as that molecule, so its rate is an upper limit. A layer's group that leaves as a molecule counts as lost only once it's in the gas. An H atom that splits off an arriving molecule on a metal is assumed not to return. The rate includes the wait for a molecule, so it can't exceed the collisions, and methods that all reach that limit may still differ on the barrier. Tunnelling, other conformers and a weakly bound molecule's free gliding are left out, so the spread isn't the whole error. These are single steps on an ideal face, and not rates of growth.", "celsius": [150, 250, 350], "pressures_Pa": {"precursor": 10, "inhibitor": 100, "co-reactant": 100}}, "surfaces": {"W(110)": {"is": "bare W(110)", "work_function_eV": {"r²SCAN+rVV10": 4.99}}, "HfO₂": {"is": "amorphous HfO₂ with 6.7 OH per nm²", "note": "This is one patch of 1.2 nm² of one glass, whose sites differ from each other and from other patches'.", "slab's_band_edges_from_the_vacuum_eV": {"r²SCAN+rVV10": {"highest_filled": -5.69, "lowest_empty": -1.4}, "HSE06-D3(BJ)": {"highest_filled": -6.39, "lowest_empty": -1.07}}}}, "precursor_on_the_clean_surfaces": {"W(110)": {"cell": "1.13 nm², 64 atoms before the gas, 3×3 k-points and 510 eV", "doubts": ["Some of these results are doubtful; see the notes after them."], "whole_molecule": {"held_by": "4 bonds between its Zr and the face's W and 6 bonds between its Cl and the face's W", "shortest_distances_Å": {"its Zr to the face's W": 2.74, "its Cl to the face's W": 2.55}, "its_most_stretched_bond": "Zr–Cl, by 26%", "bader_charge_of_the_bound_molecule_e": -1.02, "binding_energy_eV": {"r²SCAN+rVV10": -3.44, "rev-vdW-DF2": -3.03, "optB88-vdW": -2.9, "spread": "0.54 eV (16%)"}, "vibrations": "calculated", "desorption": {"log10_prefactor_per_second_at_250_C": 17.7, "log10_rate_constant_per_second": {"r²SCAN+rVV10": [-22.1, -14.5, -9.3], "rev-vdW-DF2": [-17.2, -10.5, -6.0], "optB88-vdW": [-15.6, -9.2, -4.9], "spread": [6.5, 5.3, 4.4]}}}, "fastest_reaction_by_r²SCAN+rVV10_at_250_C": {"equation": "ZrCl₄ → ZrCl₃* + Cl*", "doubts": ["Some of these results are doubtful; see the notes after them."], "sort": "scission of its Zr–Cl bond", "bader_charge_of_the_gas's_atoms_at_its_end_e": -1.1, "reaction_energy_eV": {"r²SCAN+rVV10": -3.42, "rev-vdW-DF2": -2.99, "optB88-vdW": -2.83, "spread": "0.59 eV (17%)"}, "vibrations": "calculated", "notes_on_the_results": {"doubts": ["No barrier was found on the path to its product. By r²SCAN+rVV10 at 250 °C its product mostly falls back, so its rate rests on the assumed further step, and would be higher if that is quicker, as when its parts move apart on the metal or one of them desorbs."]}}, "log10_rate_of_the_fastest_reaction_per_site_per_second": {"r²SCAN+rVV10": [-0.3, -0.2, -0.2], "rev-vdW-DF2": [-0.5, -0.4, -0.4], "optB88-vdW": [-0.8, -0.7, -0.6], "spread": [0.5, 0.5, 0.4]}, "notes_on_the_results": {"doubts": ["The bound molecule has a bond far longer than in the gas (Zr–Cl, by 26%), so it's only loosely called whole."]}}, "HfO₂": {"cell": "1.19 nm², 105 atoms before the gas, 1×1 k-points and 540 eV", "doubts": ["Some of these results are doubtful; see the notes after them."], "whole_molecule": {"held_by": "2 bonds between its Zr and the face's O, 2 bonds between its Cl and the face's Hf and 3 hydrogen bonds between its Cl and the face's H", "shortest_distances_Å": {"its Zr to the face's O": 1.94, "its Cl to the face's Hf": 2.62, "its Cl to the face's H": 2.07}, "its_most_stretched_bond": "Zr–Cl, by 14%", "bader_charge_of_the_bound_molecule_e": -0.19, "binding_energy_eV": {"r²SCAN+rVV10": -2.75, "rev-vdW-DF2": -2.25, "optB88-vdW": -2.45, "HSE06-D3(BJ)": -2.93, "ωB97M-V": -2.85, "spread": "0.68 eV (25%)"}, "vibrations": "calculated", "desorption": {"log10_prefactor_per_second_at_250_C": 18.9, "log10_rate_constant_per_second": {"r²SCAN+rVV10": [-12.4, -6.4, -2.3], "rev-vdW-DF2": [-6.5, -1.6], "optB88-vdW": [-8.8, -3.5, 0.1], "HSE06-D3(BJ)": [-14.5, -8.1, -3.8], "ωB97M-V": [-13.6, -7.4, -3.2]}}}, "fastest_reaction_by_r²SCAN+rVV10_at_250_C": {"equation": "O–H* + ZrCl₄ → O–ZrCl₃* + HCl", "sort": "exchange of its Cl with the face's O–H", "lengths_at_its_top_Å": {"O–H, parting": 1.11, "H–Cl, forming": 1.65, "Zr–O, forming": 2.11}, "barrier_eV": {"r²SCAN+rVV10": 1.08, "rev-vdW-DF2": 0.93, "optB88-vdW": 0.97, "HSE06-D3(BJ)": 1.06, "ωB97M-V": 1.19, "spread": "0.26 eV (24%)"}, "top_eV": {"r²SCAN+rVV10": -1.67, "rev-vdW-DF2": -1.32, "optB88-vdW": -1.48, "HSE06-D3(BJ)": -1.86, "ωB97M-V": -1.66, "spread": "0.54 eV (32%)"}, "reaction_energy_with_the_by_product_in_the_gas_eV": {"rev-vdW-DF2": -1.22, "optB88-vdW": -1.37, "HSE06-D3(BJ)": -1.69, "ωB97M-V": -1.67}, "desorption_barrier_of_the_by_product_eV": {"r²SCAN+rVV10": 0.32, "rev-vdW-DF2": 0.28, "optB88-vdW": 0.32, "HSE06-D3(BJ)": 0.33, "ωB97M-V": 0.25, "spread": "0.08 eV (25%)"}, "vibrations": "calculated and estimated", "log10_prefactor_per_second_at_250_C": 12.9, "notes_on_the_results": {"doubts": ["A neighbouring proton served, and at the path's end its group hasn't got the reacting group's own in return."]}}, "log10_rate_of_the_fastest_reaction_per_site_per_second": {"r²SCAN+rVV10": [1.6, 3.6, 4.1], "rev-vdW-DF2": [3.2, 4.1, 4.1], "optB88-vdW": [2.8, 4.1, 4.1], "HSE06-D3(BJ)": [3.7, 4.1], "ωB97M-V": [0.2, 2.6, 3.9]}, "other_reactions": [{"equation": "ZrCl₄ → ZrCl₃* + Cl*", "r²SCAN+rVV10": {"reaction_energy_eV": -2.29}, "notes_on_the_results": {"doubts": ["At 250 °C its product mostly falls back."]}}], "notes_on_the_results": {"doubts": ["One of the face's protons moved to, or well towards, another atom under the bound molecule. The binding includes that, and no barrier to it was searched for."]}}}, "inhibitor_on_the_clean_surfaces": {"W(110)": {"cell": "1.13 nm², 64 atoms before the gas, 3×3 k-points and 510 eV", "whole_molecule": {"held_by": "10 bonds between its C and the face's W and 1 bond between its N and the face's W", "shortest_distances_Å": {"its C to the face's W": 2.19, "its N to the face's W": 2.28}, "its_most_stretched_bond": "C–C, by 6%", "bader_charge_of_the_bound_molecule_e": -1.12, "binding_energy_eV": {"r²SCAN+rVV10": -3.68, "rev-vdW-DF2": -3.2, "optB88-vdW": -2.91, "spread": "0.77 eV (21%)"}, "vibrations": "calculated", "desorption": {"log10_prefactor_per_second_at_250_C": 19.5, "log10_rate_constant_per_second": {"r²SCAN+rVV10": [-24.6, -16.1, -10.4], "rev-vdW-DF2": [-18.8, -11.5, -6.5], "optB88-vdW": [-15.3, -8.7, -4.2], "spread": [9.3, 7.4, 6.2]}}}, "fastest_reaction_by_r²SCAN+rVV10_at_250_C": {"equation": "aniline → NHPh* + H*, by N–H scission", "doubts": ["Some of these results are doubtful; see the notes after them."], "sort": "scission of its N–H bond", "lengths_at_its_top_Å": {"N–H, parting": 1.38}, "bader_charge_of_the_gas's_atoms_at_its_end_e": -1.82, "barrier_eV": {"r²SCAN+rVV10": 0.92, "rev-vdW-DF2": 0.89, "optB88-vdW": 0.91, "spread": "0.03 eV (3%)"}, "top_eV": {"r²SCAN+rVV10": -2.77, "rev-vdW-DF2": -2.31, "optB88-vdW": -2.0, "spread": "0.77 eV (28%)"}, "reaction_energy_eV": {"r²SCAN+rVV10": -3.94, "rev-vdW-DF2": -3.4, "optB88-vdW": -3.14, "spread": "0.80 eV (20%)"}, "vibrations": "calculated", "log10_prefactor_per_second_at_250_C": 13.5, "notes_on_the_results": {"doubts": ["By r²SCAN+rVV10 at 250 °C its H could return within a second, so its rate holds only if that H is carried off.", "Its reaction energy is that of a lower form of the product, to which no way was calculated."]}}, "log10_rate_of_the_fastest_reaction_per_site_per_second": {"r²SCAN+rVV10": [4.4, 5.3, 5.3], "rev-vdW-DF2": [4.8, 5.3, 5.3], "optB88-vdW": [4.5, 5.3, 5.3], "spread": [0.4, 0.0, 0.0]}, "other_reactions": [{"equation": "aniline → C₆H₆N* + H*, by C–H scission", "r²SCAN+rVV10": {"reaction_energy_eV": -3.82}}]}, "HfO₂": {"cell": "1.19 nm², 105 atoms before the gas, 1×1 k-points and 540 eV", "whole_molecule": {"held_by": "1 bond between its N and the face's Hf and 1 hydrogen bond between its H and the face's O", "shortest_distances_Å": {"its N to the face's Hf": 2.45, "its H to the face's O": 1.93}, "bader_charge_of_the_bound_molecule_e": 0.05, "binding_energy_eV": {"r²SCAN+rVV10": -1.4, "rev-vdW-DF2": -1.18, "optB88-vdW": -1.42, "HSE06-D3(BJ)": -1.54}, "vibrations": "calculated", "desorption": {"log10_prefactor_per_second_at_250_C": 18.3, "log10_rate_constant_per_second": {"r²SCAN+rVV10": [3.1, 6.0, 8.0], "rev-vdW-DF2": [5.7, 8.1, 9.7], "optB88-vdW": [2.8, 5.8, 7.8], "HSE06-D3(BJ)": [1.4, 4.7, 6.9], "ωB97M-V": [1.9, 5.1, 7.2], "spread": [4.3, 3.4, 2.8]}}}, "fastest_reaction_by_r²SCAN+rVV10_at_250_C": {"equation": "OH* + aniline → NHPh* + H₂O", "sort": "condensation of its N–H with the face's O–H group", "lengths_at_its_top_Å": {"N–H, parting": 1.44, "H–O, forming": 1.11, "Hf–N, forming": 2.28}, "barrier_eV": {"r²SCAN+rVV10": 1.07, "rev-vdW-DF2": 1.0, "optB88-vdW": 1.08, "HSE06-D3(BJ)": 1.08, "ωB97M-V": 1.2, "spread": "0.20 eV (19%)"}, "top_eV": {"r²SCAN+rVV10": -0.33, "rev-vdW-DF2": -0.18, "optB88-vdW": -0.34, "HSE06-D3(BJ)": -0.45, "ωB97M-V": -0.29, "spread": "0.27 eV (82%)"}, "reaction_energy_with_the_by_product_in_the_gas_eV": {"r²SCAN+rVV10": 0.28, "rev-vdW-DF2": 0.39, "optB88-vdW": 0.29, "HSE06-D3(BJ)": 0.1, "ωB97M-V": 0.25, "spread": "0.29 eV (104%)"}, "desorption_barrier_of_the_by_product_eV": {"r²SCAN+rVV10": 0.63, "rev-vdW-DF2": 0.58, "optB88-vdW": 0.65, "HSE06-D3(BJ)": 0.58, "ωB97M-V": 0.6, "spread": "0.07 eV (11%)"}, "vibrations": "calculated", "log10_prefactor_per_second_at_250_C": 13.2}, "log10_rate_of_the_fastest_reaction_per_site_per_second": {"rev-vdW-DF2": [-0.7, 0.3, 0.8], "optB88-vdW": [-1.9, 1.1], "HSE06-D3(BJ)": [-0.9, 2.4, 3.2], "ωB97M-V": [-2.3, 1.2, 2.0]}, "other_reactions": [{"equation": "aniline → aniline*, which only swaps a proton with the face", "doubts": ["Some of these results are doubtful; see the notes after them."], "r²SCAN+rVV10": {"reaction_energy_eV": -1.37}, "notes_on_the_results": {"doubts": ["At 250 °C its product mostly falls back.", "Its saddle is very loose, or another motion's.", "Bonds other than its own changed too, and the energies include that.", "Its product is the whole molecule again, so its energy is no scission's, and its rate is only that of the swap."]}}]}}, "inhibitor_layers": {"W(110)": {"form": "a layer of C₆H₆N from aniline, held by N–W and C–W bonds (aniline → C₆H₆N* + ½ H₂)", "molecules_in_the_cell": 4, "molecules_per_nm2": 2.7, "height_Å": 3.5, "bonds_to_the_face": {"N–W": {"for_each_molecule": 2.0, "mean_Å": 2.21}, "C–W": {"for_each_molecule": 6.0, "mean_Å": 2.4}}, "share_of_the_face_hidden_from_above": 0.9, "widest_opening_from_above_Å": 1.9, "widest_opening_with_one_missing_Å": 4.2, "energy_of_adding_the_first_eV": {"r²SCAN+rVV10": -3.16, "rev-vdW-DF2": -2.84, "optB88-vdW": -2.62, "spread": "0.54 eV (17%)"}, "loss_by_H₂O": {"equation": "C₆H₆N* + H₂O → aniline + OH*", "doubts": ["Some of these results are doubtful; see the notes after them."], "note": "In r²SCAN+rVV10 its top is crossed far faster than this, and the rate is set by the escape of what leaves.", "vibrations": "calculated", "notes_on_the_results": {"doubts": ["The layer is crowded, in that its weakest molecule gains 1.6 eV less than a lone one in r²SCAN+rVV10. Any one molecule's loss can relieve that, so a fast loss may only thin the layer."]}}}, "HfO₂": {"form": "a layer of C₆H₆N from aniline, held by N–Hf bonds, in place of some of the face's OH (aniline + OH* → C₆H₆N* + H₂O)", "molecules_in_the_cell": 5, "molecules_per_nm2": 4.2, "height_Å": 4.2, "bonds_to_the_face": {"N–Hf": {"for_each_molecule": 1.6, "mean_Å": 2.26}}, "share_of_the_face_hidden_from_above": 0.95, "widest_opening_from_above_Å": 1.2, "widest_opening_with_one_missing_Å": 2.3, "face's_protons_left_in_the_cell": {"O–H": 3}, "energy_of_adding_the_first_eV": {"r²SCAN+rVV10": 0.23, "rev-vdW-DF2": 0.34, "optB88-vdW": 0.24, "HSE06-D3(BJ)": 0.04, "ωB97M-V": 0.19, "spread": "0.30 eV (130%)"}, "loss_by_heat": {"equation": "C₆H₆N* + H* → aniline", "doubts": ["Some of these results are doubtful; see the notes after them."], "top_eV": {"r²SCAN+rVV10": 0.67, "rev-vdW-DF2": 0.63, "optB88-vdW": 0.62, "HSE06-D3(BJ)": 0.66, "ωB97M-V": 0.67, "spread": "0.05 eV (7%)"}, "reaction_energy_with_the_by_product_in_the_gas_eV": {"r²SCAN+rVV10": 1.11, "rev-vdW-DF2": 0.84, "optB88-vdW": 1.06, "HSE06-D3(BJ)": 1.26, "ωB97M-V": 1.13, "spread": "0.42 eV (38%)"}, "vibrations": "calculated and estimated", "log10_rate_per_molecule_per_second": {"r²SCAN+rVV10": [4.8, 6.9], "rev-vdW-DF2": [4.3, 6.7, 8.0], "optB88-vdW": [0.9, 4.2, 6.4], "HSE06-D3(BJ)": [0.2, 3.6, 5.9], "ωB97M-V": [0.3, 3.7, 6.0]}, "notes_on_the_results": {"doubts": ["A stretch of its way has no located saddle, and a higher one may lie there.", "Its top has no imaginary vibration among the atoms that were moved, so it's very flat, or needs more of the face to move.", "The layer is crowded, in that its weakest molecule gains 0.5 eV less than a lone one in r²SCAN+rVV10. Any one molecule's loss can relieve that, so a fast loss may only thin the layer."]}}, "loss_by_H₂O": {"equation": "C₆H₆N* + H₂O → aniline + OH*", "doubts": ["Some of these results are doubtful; see the notes after them."], "vibrations": "calculated", "notes_on_the_results": {"doubts": ["A stretch of its way has no located saddle, and a higher one may lie there.", "One of its bonds parts where no saddle was located, so its saddle is that of another stage.", "The layer is crowded, in that its weakest molecule gains 0.5 eV less than a lone one in r²SCAN+rVV10. Any one molecule's loss can relieve that, so a fast loss may only thin the layer."]}}, "notes_on_the_results": {"doubts": ["At 200 °C, with the inhibitor at 100 Pa and what it gives off at 0.1 Pa, this layer's free energy is about 1.2 eV a cell above that of the clean face, by r²SCAN+rVV10 and a lone molecule's thermal terms. So it would fill only with more of the inhibitor, or less of that gas."]}}}, "precursor_on_a_full_layer": {"W(110)": {"cell": "1.48 nm², with 136 atoms in the slab and its layer, 2×2 k-points and a cutoff of 510 eV", "whole_molecule": {"held_by": "bonding of its Zr to an inhibitor's C and hydrogen bonding of its Cl to an inhibitor's H", "shortest_distances_Å": {"its Cl to an inhibitor's H": 2.32, "its Zr to an inhibitor's C": 2.66}, "height_of_its_Zr_above_the_undisturbed_layer's_highest_heavy_atom_Å": 0.2, "bader_charge_of_the_bound_molecule_e": -0.15, "binding_energy_eV": {"r²SCAN+rVV10": -0.8, "rev-vdW-DF2": -0.63, "optB88-vdW": -0.8, "spread": "0.17 eV (21%)"}, "vibrations": "estimated", "desorption": {"log10_prefactor_per_second_at_250_C": 17.7, "log10_rate_constant_per_second": {"r²SCAN+rVV10": [9.3, 11.0, 12.0], "rev-vdW-DF2": [11.4, 12.6, "at once"], "optB88-vdW": [9.4, 11.0, 12.0], "spread": [2.1, 1.6, null]}}}, "fastest_reaction_by_r²SCAN+rVV10_at_250_C": {"equation": "ZrCl₄ → ZrCl₃* + Cl*", "doubts": ["Some of these results are doubtful; see the notes after them."], "sort": "scission of its Zr–Cl bond", "reaction_energy_eV": {"r²SCAN+rVV10": -1.37, "rev-vdW-DF2": -1.05, "optB88-vdW": -1.12, "spread": "0.32 eV (23%)"}, "vibrations": "from the clean face and estimated", "notes_on_the_results": {"doubts": ["No barrier was found on the path to its product. By r²SCAN+rVV10 at 250 °C its product mostly falls back, so its rate rests on the assumed further step, and would be higher if that is quicker.", "That nothing hinders its way from the gas is the learned potential's finding alone."]}}, "log10_rate_of_the_fastest_reaction_per_site_per_second": {"r²SCAN+rVV10": [-3.3], "rev-vdW-DF2": [-2.2, -4.4, -5.9], "optB88-vdW": [-1.4, -3.7, -5.3]}}, "HfO₂": {"note": "These take the layer as given, though r²SCAN+rVV10 doesn't show it to stay at 150 or 250 or 350 °C.", "cell": "1.19 nm², with 160 atoms in the slab and its layer, 1×1 k-points and a cutoff of 540 eV", "not_searched": ["The clean face's reaction ZrCl₄ → ZrCl₃* + Cl* wasn't searched here."], "whole_molecule": {"held_by": "bonding of its Zr to an inhibitor's C", "shortest_distances_Å": {"its Zr to an inhibitor's C": 2.77}, "height_of_its_Zr_above_the_undisturbed_layer's_highest_heavy_atom_Å": 0.4, "bader_charge_of_the_bound_molecule_e": -0.09, "binding_energy_eV": {"r²SCAN+rVV10": -0.65, "rev-vdW-DF2": -0.49, "optB88-vdW": -0.69, "HSE06-D3(BJ)": -0.71, "ωB97M-V": -0.72, "spread": "0.23 eV (35%)"}, "vibrations": "estimated", "desorption": {"log10_prefactor_per_second_at_250_C": 18.9, "log10_rate_constant_per_second": {"r²SCAN+rVV10": [10.9, 12.4, "at once"], "rev-vdW-DF2": [12.8, "at once", "at once"], "optB88-vdW": [10.5, 12.1, "at once"], "HSE06-D3(BJ)": [10.1, 11.8, 12.9], "ωB97M-V": [10.1, 11.8, 12.9], "spread": [2.7, null, null]}}}, "fastest_reaction_by_r²SCAN+rVV10_at_250_C": {"equation": "O–H* + ZrCl₄ → O–ZrCl₃* + HCl", "doubts": ["Some of these results are doubtful; see the notes after them."], "sort": "exchange of its Cl with the face's O–H", "lengths_at_its_top_Å": {"O–H, parting": 1.32, "H–Cl, forming": 1.45, "Zr–O, forming": 2.11}, "barrier_eV": {"r²SCAN+rVV10": 1.21, "rev-vdW-DF2": 1.34, "optB88-vdW": 1.26, "HSE06-D3(BJ)": 1.23, "ωB97M-V": 0.98, "spread": "0.36 eV (30%)"}, "top_eV": {"r²SCAN+rVV10": 0.56, "rev-vdW-DF2": 0.85, "optB88-vdW": 0.57, "HSE06-D3(BJ)": 0.51, "ωB97M-V": 0.26, "spread": "0.59 eV (105%)"}, "reaction_energy_with_the_by_product_in_the_gas_eV": {"r²SCAN+rVV10": -0.38, "rev-vdW-DF2": -0.11, "optB88-vdW": -0.36, "HSE06-D3(BJ)": -0.51, "ωB97M-V": -0.76, "spread": "0.65 eV (171%)"}, "desorption_barrier_of_the_by_product_eV": {"r²SCAN+rVV10": 0.27, "rev-vdW-DF2": 0.25, "optB88-vdW": 0.31, "HSE06-D3(BJ)": 0.29, "ωB97M-V": 0.26, "spread": "0.06 eV (22%)"}, "vibrations": "calculated and estimated", "log10_prefactor_per_second_at_250_C": 13.1, "notes_on_the_results": {"doubts": ["Other bonds changed too, or an inhibitor was pushed up, and the energies include that."]}}, "log10_rate_of_the_fastest_reaction_per_site_per_second": {"r²SCAN+rVV10": [-7.9, -6.8, -6.0], "rev-vdW-DF2": [-11.3, -9.3, -7.9], "optB88-vdW": [-8.0, -6.8, -5.9], "HSE06-D3(BJ)": [-7.3, -6.3, -5.5], "ωB97M-V": [-4.3, -3.8, -3.5], "spread": [7.0, 5.5, 4.4]}, "other_reactions": [{"equation": "[C₆H₆N]* + ZrCl₄ → Cl* + [C₆H₆N]ZrCl₃, where the inhibitor's group is in square brackets", "r²SCAN+rVV10": {"reaction_energy_with_the_by_product_in_the_gas_eV": 0.04}}]}}, "precursor_on_a_layer_with_one_molecule_missing": {"W(110)": {"cell": "1.48 nm², with 123 atoms in the slab and its layer, 2×2 k-points and a cutoff of 510 eV", "whole_molecule": {"held_by": "bonding of its Zr to the face's W, bonding of its Cl to the face's W and hydrogen bonding of its Cl to an inhibitor's H", "shortest_distances_Å": {"its Cl to the face's W": 2.53, "its Zr to the face's W": 2.8}, "height_of_its_Zr_above_the_undisturbed_layer's_highest_heavy_atom_Å": 0.2, "bader_charge_of_the_bound_molecule_e": -0.85, "binding_energy_eV": {"r²SCAN+rVV10": -3.05, "rev-vdW-DF2": -2.68, "optB88-vdW": -2.73, "spread": "0.37 eV (12%)"}, "vibrations": "estimated", "desorption": {"log10_prefactor_per_second_at_250_C": 17.7, "log10_rate_constant_per_second": {"r²SCAN+rVV10": [-17.4, -10.7, -6.1], "rev-vdW-DF2": [-13.0, -7.1, -3.1], "optB88-vdW": [-13.6, -7.6, -3.5], "spread": [4.4, 3.6, 3.0]}}}, "reactions": "No further reaction was searched, since in the learned potential the precursor reacts freely with the face itself. The products of scission of its Zr–Cl bond didn't keep their bonds as DFT relaxed them."}, "HfO₂": {"note": "These take the layer as given, though r²SCAN+rVV10 doesn't show it to stay at 150 or 250 or 350 °C.", "cell": "1.19 nm², with 149 atoms in the slab and its layer, 1×1 k-points and a cutoff of 540 eV", "doubts": ["Some of these results are doubtful; see the notes after them."], "not_searched": ["The clean face's reaction ZrCl₄ → ZrCl₃* + Cl* wasn't searched here."], "whole_molecule": {"held_by": "bonding of its Zr to the face's O and bonding of its Cl to the face's Hf", "shortest_distances_Å": {"its Cl to the face's Hf": 3.13, "its Zr to the face's O": 2.13}, "height_of_its_Zr_above_the_undisturbed_layer's_highest_heavy_atom_Å": -3.8, "bader_charge_of_the_bound_molecule_e": -0.14, "binding_energy_eV": {"rev-vdW-DF2": -1.31, "optB88-vdW": -1.66, "HSE06-D3(BJ)": -1.95, "ωB97M-V": -2.09}, "vibrations": "estimated", "desorption": {"log10_prefactor_per_second_at_250_C": 18.1, "log10_rate_constant_per_second": {"r²SCAN+rVV10": [-1.8, 2.0, 4.6], "rev-vdW-DF2": [2.8, 5.7, 7.7], "optB88-vdW": [-1.4, 2.4, 4.9], "HSE06-D3(BJ)": [-4.8, -0.4, 2.5], "ωB97M-V": [-6.4]}}}, "fastest_reaction_by_r²SCAN+rVV10_at_250_C": {"doubts": ["Some of these results are doubtful; see the notes after them."], "sort": "exchange of its Cl with the face's O–H", "lengths_at_its_top_Å": {"O–H, parting": 1.8, "H–Cl, forming": 1.34, "Zr–O, forming": 2.1}, "barrier_eV": {"r²SCAN+rVV10": 1.24, "rev-vdW-DF2": 1.12, "optB88-vdW": 1.14}, "top_eV": {"r²SCAN+rVV10": -0.46, "rev-vdW-DF2": -0.19, "optB88-vdW": -0.52, "HSE06-D3(BJ)": -0.65, "ωB97M-V": -0.79, "spread": "0.60 eV (130%)"}, "reaction_energy_with_the_by_product_in_the_gas_eV": {"r²SCAN+rVV10": -0.96, "rev-vdW-DF2": -0.69, "optB88-vdW": -0.9, "HSE06-D3(BJ)": -1.2, "ωB97M-V": -1.26, "spread": "0.57 eV (59%)"}, "desorption_barrier_of_the_by_product_eV": "The products lie under 0.1 eV higher apart than where the path ended, which may be a strained state.", "vibrations": "calculated and estimated", "log10_prefactor_per_second_at_250_C": 13.1, "notes_on_the_results": {"doubts": ["Other bonds changed too, or an inhibitor was pushed up, and the energies include that."]}}, "log10_rate_of_the_fastest_reaction_per_site_per_second": {"r²SCAN+rVV10": [-1.6, 1.2, 2.5], "rev-vdW-DF2": [-0.2, 0.8, 0.5], "optB88-vdW": [-0.4, 2.2, 3.1], "HSE06-D3(BJ)": [-2.3, 0.6, 2.6], "ωB97M-V": [-2.3, 0.6, 2.6], "spread": [2.1, 1.6, 2.6]}, "notes_on_the_results": {"doubts": ["Other bonds changed too, or an inhibitor was pushed up, and the energies include that."]}}}, "comparison": {"about": "These are calculated steps on ideal slabs, and no forecast of whether or where a film grows, even where the methods agree. A rule that we built on such steps called 22 of 50 published cases of selective deposition rightly (44%), where always saying “no selectivity” gets 25. What follows comes from the same states as the rates above. The precursor's uptake is how often an empty site gains it for at least a second. Where the bound molecule stays that long, every collision is assumed to count, less any that a calculated saddle before that state turns back. Otherwise it's the collisions times the chance of its likeliest reaction that leaves its central atom there. It has a range where a product can fall back or carry that atom off, or where the whole molecule, if it ignored its neighbours, would fill most sites but leaves within a second, as the further step that uses that state up takes a second or no time. Where r²SCAN+rVV10 has a by-product leave within that second, its calculated exit is the further step, and gives no range. By our own criterion the inhibitor stays where a lone molecule takes the layer's form within 100 s at 100 Pa, and then can't return to the gas within a second. A form that loses an H to a metal, or an acidic one to a bare metallic nitride's N or a metal's adsorbed O (whose hop to the metal is assumed), stays instead unless it's over 0.2 eV uphill in free energy, with that H adsorbed or gone as H₂ at 0.1 Pa, and always where we lack the H's energy. The layer is then taken to be complete, unless heat removes one of its molecules, or takes one over the top of a scission on a metal (other than a β hydrogen's), within a second, which may only thin it, and the precursor then has no rate. Nor has it where a form that wouldn't last crosses such a top, or loses one of two fragments other than H, sooner than it returns to the gas. Otherwise, where no form stays the surface is taken to be clean, though a few molecules may still break there, and where only another form does, whose layer wasn't calculated, the precursor has no rate. A layer is full by our own cut-off on what a further molecule gains, and a missing molecule's site is as it was before the inhibitor came. Further bonds, cross-links and reactions of a molecule's leftover ligands are left out, and only a few sorts of loss were searched. A form that has given off a by-product is assumed not to return, though on a hydroxylated oxide it might, by taking a neighbouring OH's proton.", "the_inhibitor's_fate": {"W(110)": {"note": "These leave out its decomposition, which has no calculated rate.", "r²SCAN+rVV10": ["stays unless it decomposes", "stays unless it decomposes", "stays unless it decomposes"], "rev-vdW-DF2": ["stays unless it decomposes", "stays unless it decomposes", "stays unless it decomposes"], "optB88-vdW": ["stays unless it decomposes", "stays unless it decomposes", "stays unless it decomposes"]}, "HfO₂": {"r²SCAN+rVV10": ["thins or decomposes", "thins or decomposes", "thins or decomposes"], "rev-vdW-DF2": ["thins or decomposes", "thins or decomposes", "thins or decomposes"], "optB88-vdW": ["thins or decomposes", "thins or decomposes", "thins or decomposes"], "HSE06-D3(BJ)": ["thins or decomposes", "thins or decomposes", "thins or decomposes"], "ωB97M-V": ["reacts too slowly to stay", "thins or decomposes", "thins or decomposes"]}}, "log10_of_the_precursor's_uptake_on_W(110)_over_that_on_HfO₂": {"without the inhibitor": {"r²SCAN+rVV10": [0.0, 0.0, 0.0], "rev-vdW-DF2": [0.0, 0.0, 0.0], "optB88-vdW": [0.0, 0.0, 0.0], "spread": [0.0, 0.0, 0.0]}}, "at_250_C": {"the inhibitor": "By r²SCAN+rVV10, on W(110) the inhibitor stays unless it decomposes, and on HfO₂ it thins or decomposes. On W(110) no rate is given for the layer's loss by heat. On HfO₂ heat removes a better-held molecule of the layer in very roughly 10^-5 s (C₆H₆N* + H* → aniline, +1.1 eV). What that leaves can differ from the calculated gap. On HfO₂ H₂O removes a better-held molecule of the layer in very roughly 10^-4 s (C₆H₆N* + H₂O → aniline + OH*, -0.2 eV). What that leaves can differ from the calculated gap.", "without the inhibitor": "By r²SCAN+rVV10, on W(110) the precursor binds by 3.4 eV and stays, and is assumed to be taken up at every collision, which is an upper limit, as any barrier on its way in is left out. On W(110) its bound state already has a bond far longer than in the gas, and so is partly reacted. On HfO₂ the precursor binds by 2.7 eV and stays, and is assumed to be taken up at every collision, which is an upper limit, as any barrier on its way in is left out. Its calculated uptake is within tenfold on the two by all 3 methods. It's over 1 s⁻¹ on both by all 3 methods."}}, "run_times": {"about": "Measured hours of all the calculations that this pair draws on, most of which other records share. A card is a GPU.", "programs": ["dft", "dft", "PET-MAD-S 1.6.0", "simple-dftd3 1.7"], "r²SCAN+rVV10": {"core_hours": 966.27}, "rev-vdW-DF2": {"core_hours": 119.78}, "optB88-vdW": {"core_hours": 124.63}, "HSE06-D3(BJ)": {"core_hours": 103.88, "card_hours": 0.14}, "ωB97M-V": {"core_hours": 386.88, "card_hours": 0.29}, "searches, and other runs": {"core_hours": 578.51, "card_hours": 0.29}}}